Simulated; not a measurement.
{"formula": "Ga2Se5", "space_group": "I4/m", "property": "lattice thermal conductivity", "of": {"temperature_K": 600}, "method": {"name": "the phonons' Boltzmann equation with three-phonon, four-phonon and isotope scattering, and wave-like tunnelling between branches, on forces from r²SCAN+rVV10", "program": "The DFT code, phono3py 4.13 and FourPhonon 1.3, with our own scripts for the force constants", "known_error": "In our test of r²SCAN near 300 K on 7 crystals with such strongly damped phonons, it was typically a factor of 1.4 from the measured value, and mostly too low."}, "notes": ["The conductivity is a mean over directions, for the perfect lattice as it is at 0 K, whether or not that survives to this temperature.", "The force constants were fitted to the forces in 148 randomly displaced supercells, with Born charges found by perturbation theory with r²SCAN.", "The strongest bonds set the cubic forces' share, which says little of a loosely held atom.", "The carriers' medians are weighted by the heat that each mode carries, and that of the free path needn't be the product of the other two. These medians follow whichever modes still carry the heat, so more scattering can raise them.", "Branches are counted from the lowest at each wavevector.", "The phonons' mesh has 1,782 wavevectors, and a listed mode's share of the heat is that of all its equivalent wavevectors together. The modes nearest Γ also stand for the longer waves that the mesh misses, so their shares, and those of the lowest frequencies, depend on the mesh. The four-phonon rates are sampled at random, so the lifetime and share of a mode that is scattered mostly that way can be far off.", "Tunnelling between branches is in the conductivity, and is left out of the shares of the heat and of the medians.", "An element's sites are numbered in the order in which the structure lists them.", "Wavevectors q are in the reciprocal axes of the conventional cell.", "The remaining notes are on the crystal's structure and ground state.", "The gap in r²SCAN+rVV10 is typically 20 to 30% too narrow, by our tests."], "caution": "Some of these results are doubtful; see the notes after them.", "structure": {"cell": {"a": 7.283, "c": 6.425}, "sites": [["Ga", "4d", 0, 0.5, 0.25], ["Se", "2a", 0, 0, 0], ["Se", "8h", 0.1752, 0.3214, 0]], "relaxed_in": "r²SCAN+rVV10", "starting_structure": "a calculated one from the Alexandria database"}, "values": {"conductivity_W_per_m_K": 1.8, "conductivity_by_axis_W_per_m_K": {"a": 1.4, "b": 1.4, "c": 2.4}, "isotopically_pure_conductivity_W_per_m_K": 1.8, "conductivity_in_100_nm_grains_W_per_m_K": 1.3, "conductivity_by_axis_within_one_100_nm_grain_W_per_m_K": {"a": 1.1, "b": 1.1, "c": 1.7}, "frequency_below_which_heat_is_carried_in_100_nm_grains_cm-1": {"50%": 49, "90%": 130}, "percent_of_heat_by_the_lowest_three_branches_in_100_nm_grains": 72, "lattice_thermal_diffusivity_mm2_per_s": 1.1, "isochoric_heat_capacity_MJ_per_m3_K": 1.68, "heat_carriers": {"median_free_path_nm": 26, "median_speed_km_per_s": 2.0, "median_lifetime_ps": 10, "percent_of_heat_capacity_that_carries_half_the_heat": 0.68}, "frequency_below_which_heat_is_carried_cm-1": {"50%": 41, "90%": 104}, "percent_of_heat_by_frequency_cm-1": {"0 to 20": 19, "20 to 40": 30, "40 to 60": 23, "60 to 80": 11, "80 to 100": 6, "100 to 120": 3, "120 to 140": 2, "140 to 160": 2, "over 160": 5}, "percent_of_heat_by_branch": {"1": 21, "2": 24, "3": 35, "4": 2, "5": 3, "6": 1, "7 to 21": 14}, "modes_that_carry_the_most_heat": [{"branch": 3, "at": "q = (0, 0, 1/11)", "equivalent_wavevectors": 2, "frequency_cm-1": 21, "speed_km_per_s": 4.4, "lifetime_ps": 70, "percent_of_heat": 3.9}, {"branch": 3, "at": "q = (1/9, 0, 1/11)", "equivalent_wavevectors": 8, "frequency_cm-1": 26, "speed_km_per_s": 3.8, "lifetime_ps": 25, "percent_of_heat": 3.8}, {"branch": 2, "at": "q = (1/9, 0, 0)", "equivalent_wavevectors": 4, "frequency_cm-1": 11, "speed_km_per_s": 2.1, "lifetime_ps": 110, "percent_of_heat": 3.3}, {"branch": 1, "at": "q = (1/9, 0, 0)", "equivalent_wavevectors": 4, "frequency_cm-1": 11, "speed_km_per_s": 2.1, "lifetime_ps": 100, "percent_of_heat": 2.9}, {"branch": 3, "at": "q = (1/9, 0, 2/11)", "equivalent_wavevectors": 8, "frequency_cm-1": 43, "speed_km_per_s": 3.9, "lifetime_ps": 21, "percent_of_heat": 2.8}, {"branch": 3, "at": "q = (1/9, 1/9, 1/11)", "equivalent_wavevectors": 8, "frequency_cm-1": 30, "speed_km_per_s": 3.4, "lifetime_ps": 20, "percent_of_heat": 2.3}, {"branch": 1, "at": "q = (1/9, 0, 1/11)", "equivalent_wavevectors": 8, "frequency_cm-1": 14, "speed_km_per_s": 2.0, "lifetime_ps": 54, "percent_of_heat": 2.3}, {"branch": 3, "at": "q = (1/9, 0, 0)", "equivalent_wavevectors": 4, "frequency_cm-1": 18, "speed_km_per_s": 3.4, "lifetime_ps": 30, "percent_of_heat": 2.2}], "heat_capacity_weighted_anharmonic_linewidth_percent_of_frequency": 4.8, "cubic_forces_at_classical_thermal_displacements_percent_of_harmonic": 23, "four_phonon_percent_of_heat_carrying_phonons_scattering": 17, "tunnelling_percent_of_conductivity": 9}, "ground_state": {"method": "r²SCAN+rVV10", "program": "dft", "energy_above_hull_meV_per_atom": 39, "magnetic_order": "none"}, "notes_on_the_results": {"notes": ["The conductivity would be 21% higher without four-phonon scattering, and unchanged in the relaxation-time approximation.", "Our own correction for the longest sound waves, which phono3py's mesh samples poorly, gives 11% of the conductivity.", "The grains' walls are taken to scatter every phonon. The conductivity in grains includes 0.15 W/(m K) of tunnelling, which was calculated again with the walls' scattering added to the modes' widths. The values by axis within one grain include tunnelling.", "Tunnelling isn't calculated again for the mean values without four-phonon scattering and with one isotope of each element, but is held at 0.15 W/(m K).", "By the fitted force constants, the lowest optical mode at Γ is 83 cm⁻¹, with 56% of its kinetic energy on Ga and 44% on Se (44% on Se2); and the lowest mode of the waves that double the cell, at q = (1/2, 0, 1/2), is 45 cm⁻¹, moving the atoms mostly perpendicular to c, with 77% of its kinetic energy on Se (39% on Se2 and 37% on Se1) and 23% on Ga. A mode can be low because its atoms are heavy, so these shares needn't show which atom is held most loosely.", "At 600 K its phonons are strongly damped. Heat then also shifts their frequencies, which is left out, and can change the value by a third or more.", "A separate calculation of its harmonic spectrum, by frozen waves, found no imaginary mode at its own wavevectors.", "The remaining notes are on the crystal's structure and ground state.", "Another structure of this formula, one from OQMD in space group C2/m, lies 6 meV per atom below the crystal."]}, "run_times": {"this_property": ["Drawing of randomly displaced supercells: 1 s on 4 vCPUs (Intel Xeon).", "r²SCAN+rVV10 single point, 104 runs: from 7 s (28 atoms, 12 k-points) to 18 s (35 atoms, 16 k-points) on 16 vCPUs (AMD EPYC), summing to 21 min.", "r²SCAN+rVV10 single point, 48 runs: from 16 s (21 atoms, 12 k-points) to 32 s (28 atoms, 9 k-points) on 4 vCPUs (AMD EPYC), summing to 18 min.", "r²SCAN DFPT permittivity and Born charges with their ground state (7 atoms, 96 k-points, further k-points of its own for the field's response): 27 s on 16 vCPUs (AMD EPYC).", "phono3py and FourPhonon, phonon Boltzmann transport with three-phonon scattering and randomly sampled four-phonon processes, after a fit of force constants to given forces (7 atoms, 1,782 three-phonon q-points): 6.0 min on 16 vCPUs (AMD EPYC).", "Together these used 8.4 vCPU-hours."]}}